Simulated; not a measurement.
{"formula": "CaZrV2O8", "space_group": "I-4m2", "property": "Seebeck coefficient against doping and temperature", "of": {"carriers": "holes"}, "method": {"name": "Boltzmann equation at a constant relaxation time, on HSE06's bands with spin–orbit coupling, as our own script fitted them to its levels and r²SCAN's", "program": "The DFT code and BoltzTraP2 26.3.1", "known_error": "In our only tests with gaps over 1 eV in r²SCAN, on three oxides and TiCoSb, whose gaps reach 2.2 eV, it fell short of all 14 measured coefficients, typically by a third."}, "notes": ["BoltzTraP2 interpolated the bands from 98 k-points that symmetry leaves distinct, and misses further points near the edges by about 1 meV.", "Each mass is that of one parabolic band with as many holes and the same conductivity or Seebeck coefficient.", "The values without an axis are for grains of all orientations side by side.", "While one sign of carrier conducts, the coefficient depends on how the relaxation time changes with energy, and not on its length. The second set of values has scattering in proportion to the density of states, which in doped crystals missed measurements by more, nearly always falling short, and sometimes had the wrong sign.", "Doping only moves the Fermi level in the static crystal's bands, which is crude at 10²¹ per cm³. Phonon drag and polarons are left out, and whether the crystal can be so doped or so heated isn't calculated.", "The remaining notes are on the crystal's structure and ground state.", "In our tests on thirteen oxides of pentavalent V, the gap in r²SCAN was from 13% narrower than the measured one to 30% wider, and more often wider."], "caution": "Some of these results are doubtful; see the notes after them.", "values": {"net_doping_per_cm3": [1e+18, 1e+19, 1e+20, 1e+21], "seebeck_coefficient_microvolt_per_K": {"300 K": [715, 517, 319, 135], "600 K": [802, 604, 406, 216], "900 K": [853, 655, 457, 263]}, "seebeck_coefficient_with_scattering_by_density_of_states_microvolt_per_K": {"300 K": [681, 483, 286, 100], "600 K": [751, 552, 354, 162], "900 K": [799, 600, 402, 209]}, "seebeck_coefficient_by_axis_microvolt_per_K": {"a": {"300 K": [708, 510, 313, 128], "600 K": [797, 599, 402, 212], "900 K": [853, 654, 456, 263]}, "c": {"300 K": [742, 544, 346, 156], "600 K": [819, 621, 423, 226], "900 K": [856, 658, 459, 261]}}, "conductivity_over_relaxation_time_1e18_per_ohm_m_s": {"300 K": [0.0068, 0.068, 0.68, 6.9], "600 K": [0.0066, 0.066, 0.66, 6.5], "900 K": [0.0062, 0.062, 0.62, 6.1]}, "conductivity_over_relaxation_time_by_axis_1e18_per_ohm_m_s": {"a": {"300 K": [0.0082, 0.082, 0.82, 8.0], "600 K": [0.0076, 0.076, 0.76, 7.4], "900 K": [0.007, 0.07, 0.7, 6.8]}, "c": {"300 K": [0.0039, 0.039, 0.4, 4.6], "600 K": [0.0046, 0.046, 0.46, 4.8], "900 K": [0.0045, 0.045, 0.45, 4.5]}}, "fermi_level_below_the_valence_band_top_eV": {"300 K": [-0.15, -0.09, -0.03, 0.05], "600 K": [-0.36, -0.24, -0.12, 0.02], "900 K": [-0.59, -0.41, -0.23, -0.04]}, "conductivity_mass_in_electron_masses": {"300 K": [4.2, 4.2, 4.1, 4.1], "600 K": [4.3, 4.3, 4.3, 4.3], "900 K": [4.6, 4.6, 4.6, 4.7]}, "seebeck_mass_in_electron_masses": {"300 K": [5.6, 5.6, 5.5, 5.2], "600 K": [5.5, 5.5, 5.5, 5.5], "900 K": [5.4, 5.4, 5.4, 5.4]}, "highest_power_factor_over_relaxation_time_1e10_W_per_m_K2_s": {"300 K": 12, "600 K": 30, "900 K": 42}, "doping_at_that_power_factor_per_cm3": {"300 K": 9e+20, "600 K": 1e+21, "900 K": 1e+21}, "seebeck_coefficient_at_that_power_factor_microvolt_per_K": {"300 K": 143, "600 K": 216, "900 K": 263}, "gap_of_these_bands_eV": 3.98}, "structure": {"cell": {"a": 7.011, "c": 6.143}, "sites": [["Ca", "2a", 0, 0, 0], ["Zr", "2c", 0, 0.5, 0.25], ["V", "2b", 0, 0, 0.5], ["V", "2d", 0, 0.5, 0.75], ["O", "8i", 0.1964, 0, 0.6649], ["O", "8i", 0.3219, 0, 0.0612]], "relaxed_in": "r²SCAN", "starting_structure": "a calculated one from the Materials Project"}, "ground_state": {"method": "r²SCAN", "program": "dft", "energy_above_hull_meV_per_atom": 0, "magnetic_order": "none"}, "notes_on_the_results": {"notes": ["The bands are r²SCAN's, corrected by a fit to HSE06's own levels at 44 k-points. Near the edges the fit misses a point that is left out of it by about 3 meV, on average.", "The bands have a gap of 3.98 eV, against a gap of 2.89 eV in r²SCAN with spin–orbit coupling.", "Within 0.3 eV of their top, the valence bands have maxima at Γ (one valley), at Γ (one valley, shared by 2 bands, 0.18 eV lower) and at the zone-boundary point k = (0.5, 0, 0.5) (4 valleys, 0.22 eV lower). Here k is in the reciprocal axes of the conventional cell. Valleys with a barrier of under 15 meV between them count as one.", "The highest power factor is sought among the dopings of 10¹⁷ to 10²¹ per cm³ that give the coefficient the carriers' own sign, and leave the Fermi level within 0.5 eV of the gap. At 600 and 900 K it is still rising at one of those limits."]}, "run_times": {"this_property": ["r²SCAN+SOC single point with band energies, 3 runs (12 atoms, 4×4×4 k-mesh): from 12 s (bands at 13 k-points) to 24 s (bands at 77 k-points) on 16 vCPUs (AMD EPYC), summing to 51 s.", "r²SCAN+SOC single point with band energies (12 atoms, 4×4×4 k-mesh, bands at 6 k-points): 18 s on 4 vCPUs (AMD EPYC).", "Gaussian-process model of a hybrid's correction to the bands, 3 runs: 1 to 3 s each on 4 vCPUs (AMD EPYC), summing to 5 s.", "HSE06+SOC single point with band energies, 2 runs (12 atoms, 3×3×3 k-mesh, light settings): 83 s (bands at 17 k-points) and 2.1 min (bands at 21 k-points) on 16 vCPUs (AMD EPYC).", "BoltzTraP2, band interpolation and Boltzmann transport (12 atoms, 18 bands, 98 irreducible k-points): 9 s on 4 vCPUs (AMD EPYC).", "BoltzTraP2, band interpolation and search for valleys (12 atoms, 18 bands, 98 irreducible k-points): 3 s on 4 vCPUs (AMD EPYC).", "Together these used 72 vCPU-minutes."]}}